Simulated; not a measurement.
{"formula": "CaLa8Co2", "space_group": "C2/m", "property": "relaxed structure and formation energy", "method": {"name": "r²SCAN", "program": "dft", "known_error": "On alloys and other crystals with few anions or none in our tests, it missed measured formation enthalpies by 0.05 eV per atom and volumes by 1.5% on average. Its competing phases and elements may have used any of our builds. Put on one zero, their energies agreed within 0.13 meV per atom in nine of ten, but about one magnetic run in fifty ended in another state."}, "notes": ["A learned potential took the relaxation's first steps, and DFT finished it. No distortion of lower symmetry was looked for, except any that an order of spins or orbitals brings, so the crystal may be unstable against one.", "The hull is built from a list of measured and predicted phases of these elements, in the same method. Most of those were relaxed by a learned potential and then loosely by DFT, which in a few left the potential's cell as it was.", "In our tests the cohesive energies of 22 transition metals missed by 0.4 eV per atom on average, and a compound carries its elements' errors in proportion.", "The states at the Fermi level are averaged over about 0.1 eV.", "A label such as La1 counts that element's sites, in the structure's order.", "Our list of phases has no other structure of this formula, so none was compared.", "r²SCAN puts the magnetic metals Cr, Fe and Co too low in energy beside many of their compounds, so one that has been made can seem unstable, most of all where that element is among its competing phases. In our tests, the formation energies of CoSb, Co₂P, Zr₂Co, HfCo₂, FeGe, FeSi and Cr₃Si lay about 0.1 to 0.2 eV per atom above measured ones, but those of Pt's alloys with Cr or Fe (CrPt₃, FePt, FePt₃ and Fe₃Pt) lay about as far below."], "structure": {"cell": {"a": 14.757, "b": 7.241, "c": 6.719, "beta": 93.07}, "sites": [["Ca", "2a", 0, 0, 0], ["La", "4i", 0.2272, 0, 0.8909], ["La", "4i", 0.4222, 0, 0.1863], ["La", "8j", 0.1298, 0.233, 0.4175], ["Co", "4i", 0.2718, 0, 0.3227]], "relaxed_in": "r²SCAN", "before_relaxation": {"source": "a calculated one from the Alexandria database", "space_group": "C2/m", "cell": {"a": 15.205, "b": 7.23, "c": 6.571, "beta": 94.32}, "sites": [["Ca", "2a", 0, 0, 0], ["La", "4i", 0.2219, 0, 0.8938], ["La", "4i", 0.4229, 0, 0.1753], ["La", "8j", 0.1323, 0.2388, 0.4134], ["Co", "4i", 0.2701, 0, 0.3329]]}}, "values": {"formation_energy_eV_per_atom": 0.022, "energy_above_hull_meV_per_atom": 67, "cohesive_energy_eV_per_atom": 3.89, "band_gap_eV": 0.0, "states_at_fermi_level_per_eV_per_atom": 0.94, "unenhanced_sommerfeld_coefficient_mJ_per_K2_per_mol_of_atoms": 2.21, "density_g_per_cm3": 5.88, "volume_Å3_per_atom": 32.59, "magnetic_order": "none", "dimensions_of_bonding": 3, "is_polar": false, "nearest_neighbours_Å": {"La–Co": 2.45, "Ca–La": 3.47}, "neighbours": {"Ca": "10 La (2 at 3.47, 4 at 3.72 and 4 at 4.02 Å)", "La1": "1 Co at 2.94 Å, 7 La at 3.41 to 3.95 Å and 1 Ca at 3.47 Å [3 more Co at 3.90 to 3.91 Å]", "La2": "1 Co at 2.45 Å, 6 La (3 at 3.41, 1 at 3.49 and 2 at 3.88 Å) and 2 Ca at 4.02 Å", "La3": "2 Co at 2.79 and 2.94 Å (100° apart), 7 La at 3.37 to 3.88 Å and 1 Ca at 3.72 Å", "Co": "6 La (1 at 2.45, 2 at 2.79 and 3 at 2.94 Å) [distorted trigonal prism]"}, "lowest_mixture_of_other_formulas": [{"formula": "La4Co", "space_group": "I4_1/amd", "share_of_atoms": 0.909, "formation_energy_eV_per_atom": -0.05, "structure_is_from": "Alexandria"}, {"formula": "Ca", "share_of_atoms": 0.091}], "energy_above_that_mixture_meV_per_atom": 67}, "notes_on_the_results": {"notes": ["The formation energy is relative to fcc Ca, double hcp La and ferromagnetic fcc Co (lower in r²SCAN than its usual form).", "No lower state came from starting with parallel or opposed spins. The relaxation ended with a net 0.09 μB in its cell of 11 atoms, which counts as only a trace, so the final run had no spin."]}, "run_times": {"relaxation_and_ground_state": ["The learned potential PET-OMat, first guess at the structure, which DFT may not use (11 atoms): 11 s on 4 vCPUs (Intel Xeon).", "r²SCAN single point, 3 runs (11 atoms): from 29 s (128 k-points, light settings) to 63 s (36 k-points, spin-polarised) on 4 vCPUs (AMD EPYC), summing to 2.0 min.", "r²SCAN single point, 18 runs: from 14 s (11 atoms, 128 k-points, spin-polarised, light settings) to 79 s (22 atoms, 72 k-points, spin-polarised, light settings) on 16 vCPUs, summing to 10 min.", "r²SCAN relaxation, 2 runs (11 atoms, 120 k-points, spin-polarised, 8 steps): 83 s to 1.8 min each on 16 vCPUs (AMD EPYC).", "r²SCAN single point with band energies (11 atoms, 128 k-points, bands at 183 k-points): 35 s on 16 vCPUs (AMD EPYC).", "Together these used 3.9 vCPU-hours."]}}